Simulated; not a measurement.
{"formula": "Ba2BeUS5", "space_group": "Cmc2_1", "property": "altermagnetism and spin splitting", "method": {"name": "r²SCAN+rVV10", "program": "dft", "known_error": "Its classing of a given order agreed with a second analysis for all 137 antiferromagnets in our tests, so it is as sure as the calculated order and structure."}, "notes": ["These values belong to the calculated collinear order, which may well not be the real one, and another order would have others.", "The values leave out spin–orbit coupling.", "The remaining notes are on the crystal's structure and ground state.", "A partly filled 5f shell has several states in r²SCAN, and a calculation can end in one that is up to 0.1 eV per atom above the lowest, with another gap and another ranking of the magnetic orders.", "The moments on uranium are the spins alone, without the orbital moment, which opposes the spin and is usually as large or larger. The real moments on uranium, and their order, may be quite different, or they may vanish.", "r²SCAN puts the filled 5f levels of uranium too high and the empty ones too low, so the real gap may be much wider than r²SCAN's.", "With spin–orbit coupling a gap in r²SCAN+rVV10 is usually too narrow, so it needn't be nearer the real one than the gap without.", "r²SCAN+rVV10 can choose the wrong magnetic order, or give one to a crystal that really has none."], "caution": "Some of these results are doubtful; see the notes after them.", "structure": {"cell": {"a": 4.083, "b": 17.353, "c": 12.922}, "sites": [["Ba", "4a", 0, 0.1158, 0], ["Ba", "4a", 0, 0.1234, 0.3534], ["Be", "4a", 0, 0.4412, 0.2778], ["U", "4a", 0, 0.1896, 0.6649], ["S", "4a", 0, 0.0377, 0.6917], ["S", "4a", 0, 0.3035, 0.0253], ["S", "4a", 0, 0.3182, 0.31], ["S", "4a", 0, 0.3402, 0.6752], ["S", "4a", 0, 0.5, 0.4125]], "relaxed_in": "r²SCAN+rVV10", "starting_structure": "a calculated one from the Alexandria database"}, "values": {"is_altermagnet": false, "largest_spin_moment_within_a_sphere_μB": 1.88, "best_other_order_less_best_altermagnet_meV_per_magnetic_atom": -0.5}, "ground_state": {"method": "r²SCAN+rVV10", "program": "dft", "energy_above_hull_meV_per_atom": 40, "magnetic_order": "antiferromagnetic", "kind_of_order_is_decided_in_this_method": false}, "notes_on_the_results": {"notes": ["In the calculated order, spins are parallel out to 4.08 Å, and opposed in all of the U–U pairs at 7.09 Å and in none at 8.17 Å. The real crystal's pattern can be another.", "It isn't an altermagnet, since a translation takes one spin's atoms to the other's, which makes the two spins' bands the same at every k-point. Of the orders that were searched, the best altermagnet lies within 1 meV per U of it, which is too close to rank. That compares the best order of each sort on the structure and k-points of the search's rougher runs, and so leaves out what each gains by relaxing. The two oppose about the same shares of the near pairs of spins, so a list of orders by those shares may show them as one.", "The remaining notes are on the crystal's structure and ground state.", "The magnetic order is undecided, since the lowest states are too close to rank with confidence.", "The ground state's band edges weren't searched for again with spin–orbit coupling, so its gap with that may be too wide."]}}